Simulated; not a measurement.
{"material": "YPd", "space_group": "Cmcm (63)", "method": "Plane-wave PAW DFT in our DFT code, on a perfect, fully ordered crystal, which may really be disordered, or stable only at another pressure or temperature. The main method, r²SCAN, relaxed it at 0 K within its space group, and searched its primitive cell for a lower electronic or magnetic state. Its Fermi surface is in r²SCAN, PBEsol, LAK (the meta-GGA of Lebeda, Aschebrock and Kümmel), HSE06 and r²SCAN with spin–orbit coupling, all from that structure and any moments, with no further search. Spin–orbit coupling is left out unless it's named. The interpolated bands were cut into sheets at a row of energies, for a thermal mean at 295 K, and Chambers's formula was summed over the electrons' semiclassical orbits on them, without magnetic breakdown. Except in any section on phonons, the scattering isn't calculated. Every state is assumed to have either the same mean free path λ or the same relaxation time, whose size then cancels from the weak-field Hall coefficient.", "definitions": "The Hall tensor R is that of E = (R B) × J, and is negative for electrons. Its mean is a third of its trace. The Hall density is 1/|eR|, from that mean, and counts the carriers only for a single round pocket. ρλ is the resistivity times an equal path, and its mean is that of the mean conductivity. The Hall mobility is the size of the mean R over the mean resistivity, so in an anisotropic metal it mixes directions. It's left out where the anisotropy is extreme, or puts it above the mobility for every choice of axes. The ballistic conductance is per area of the named plane. x lies along a, y in the plane of a and b, and z at right angles to both.", "tests": "Our tests, as shares of a Hall tensor's largest component (or of 0.5e-10 m³/C, if that is more), for assumed scattering: in the main method, finer meshes and sheets moved about 4,000 metals' tensors at 0 K by a median 0.3%, about one in 100 by over 10%, and the worst by 56%. Our own sum over the triangles stands in for the orbits where the usual sheets failed, where ρλ differs over tenfold between directions, or where the tensors at 0 and 295 K lie very far apart. In PBEsol, VASP with BoltzTraP2 repeated 131 cells of up to 8 atoms within a median 2.5% for equal paths and 5% for equal times, though a tenth were over about 20% off, and the worst 73%. The finer settings moved the mean transverse magnetoresistance at 100 T nm by a median 0.3% of itself and up to 20%, where it's over 0.001%. HSE06's k-mesh is twice as coarse as the others', and neither it nor the phonons' meshes were tested.", "lab_check": "Our Hall coefficients missed their lab check, which was fixed beforehand for equal paths. In 15 nonmagnetic compounds at room temperature, two of them silicides and none an aluminide, the main method's differed from the measured ones by a median 59%, with one sign wrong, and 5 of 14 elements' signs were wrong too. For equal times the compounds' differed by 57%, with no sign wrong. With the phonons' own scattering they differed by 39%, with no sign wrong, in the 14 that gave a value. Most of the measurements are of films or were read off figures, and three doubtful ones were left out. Other studies of three of our worst misses, which we looked for only afterwards, differ from those used by up to tenfold and lie nearer to ours, so these figures may overstate our errors up to twofold.", "series": ["The Pd–Y system: Hall coefficients", "Crystals in Cmcm with 2 Pd and 2 X in the primitive cell: Hall coefficients", "Crystals in Cmcm with 2 Y and 2 X in the primitive cell: Hall coefficients"], "doubts": ["Some of these results are doubtful; see the notes after them."], "with_the_phonons'_scattering": {"method": "The linearised Boltzmann equation was solved at 295 K, at each functional's own 0 K lattice and without spin–orbit coupling, with harmonic phonons and their couplings from density-functional perturbation theory. It leaves out thermal expansion, anharmonicity, defects and all other scattering. The mean free path is ρλ over the resistivity, averaged over three axes.", "by_method": {"r²SCAN": {"Hall_coefficient_1e-10_m3_C": {"field along a": -0.752, "field along b": 0.426, "field along c": -1.05, "mean": -0.458}, "resistivity_uohm_cm": {"along a": 15.2, "along b": 26.8, "along c": 10.8, "mean": 15.3}, "mean_free_path_nm": 8.19, "Hall_mobility_cm2_V_s": 3.0, "cell_lengths_A": [3.732, 10.485, 4.561]}, "PBEsol": {"Hall_coefficient_1e-10_m3_C": {"field along a": -0.31, "field along b": 0.834, "field along c": -0.249, "mean": 0.092}, "resistivity_uohm_cm": {"along a": 14.2, "along b": 24.4, "along c": 10.2, "mean": 14.3}, "mean_free_path_nm": 8.58, "Hall_mobility_cm2_V_s": 0.64, "cell_lengths_A": [3.675, 10.393, 4.521]}, "RPBE": {"Hall_coefficient_1e-10_m3_C": {"field along a": -0.56, "field along b": 0.377, "field along c": -0.905, "mean": -0.363}, "resistivity_uohm_cm": {"along a": 15.1, "along b": 24.6, "along c": 10.3, "mean": 14.7}, "mean_free_path_nm": 8.82, "Hall_mobility_cm2_V_s": 2.5, "cell_lengths_A": [3.781, 10.664, 4.626]}}, "the_resistivity's_lab_check": "This method missed its lab check. At room temperature the main method differed from the measured phonon-limited resistivities of 10 compounds by a factor of 1.6 on average (7 too low). Studies of one compound can differ by 70%. It differed from 16 less certain values, most of which include defects' resistance, by a factor of 1.9 on average (15 too low).", "notes_on_the_results": {"doubts": ["With the phonons' scattering, the methods disagree on the mean Hall coefficient's sign."]}}, "Hall_coefficient_at_295_K_for_assumed_scattering_1e-10_m3_C": {"r²SCAN": {"equal_mean_free_paths": {"field along a": -0.375, "field along b": 0.317, "field along c": 0.208, "mean": 0.05}, "equal_relaxation_times": {"field along a": -0.59, "field along b": 0.283, "field along c": -0.625, "mean": -0.311}}, "PBEsol": {"equal_mean_free_paths": {"field along a": -0.216, "field along b": 0.448, "field along c": 0.352, "mean": 0.195}, "equal_relaxation_times": {"field along a": -0.344, "field along b": 0.467, "field along c": -0.477, "mean": -0.118}}, "LAK": {"equal_mean_free_paths": {"field along a": -0.316, "field along b": 0.323, "field along c": 0.142, "mean": 0.05}, "equal_relaxation_times": {"field along a": -0.641, "field along b": 0.159, "field along c": -0.504, "mean": -0.329}}, "HSE06": {"equal_mean_free_paths": {"field along a": -0.217, "field along b": 0.391, "field along c": 0.423, "mean": 0.199}, "equal_relaxation_times": {"field along a": -0.58, "field along b": 0.336, "field along c": -0.424, "mean": -0.223}}, "r²SCAN with spin–orbit coupling": {"equal_mean_free_paths": {"field along a": -0.124, "field along b": 0.456, "field along c": 0.192, "mean": 0.175}, "equal_relaxation_times": {"field along a": -0.581, "field along b": 0.272, "field along c": -0.599, "mean": -0.303}}}, "its_mean_for_equal_paths": {"sign": "It's within 0.05e-10 m³/C of zero in at least one method, so its sign is unsure.", "range_across_methods_1e-10_m3_C": 0.149, "as_percent_of_their_mean_size": 110.0, "equal_times_give_the_opposite_sign_in": ["PBEsol", "HSE06", "r²SCAN with spin–orbit coupling"]}, "by_band_in_r²SCAN_for_equal_paths": {"about": "The bands near the Fermi level, upwards in energy, but for those with next to no part. Two that a screw axis sticks together on a face of the zone count as one.", "bands": [{"percent_of_the_conductivity": 98.5, "part_of_the_mean_Hall_coefficient_1e-10_m3_C": 0.395}, {"percent_of_the_conductivity": 1.5, "part_of_the_mean_Hall_coefficient_1e-10_m3_C": -0.345}]}, "magnetoresistance": {"about": "The rise of the resistivity in a field, in % and to no finer than 0.001, for equal paths. It depends only on the field times the path. A mean is over fields and currents along x, y and z. These values have no lab check.", "transverse_mean": {"r²SCAN": {"100 T nm": 0.6, "1000 T nm": 23.0}, "PBEsol": {"100 T nm": 0.63, "1000 T nm": 23.0}, "LAK": {"100 T nm": 0.61, "1000 T nm": 23.0}, "HSE06": {"100 T nm": 0.55, "1000 T nm": 21.0}, "r²SCAN with spin–orbit coupling": {"100 T nm": 0.96, "1000 T nm": 27.0}}, "longitudinal_mean": {"r²SCAN": {"100 T nm": 0.3, "1000 T nm": 12.0}, "PBEsol": {"100 T nm": 0.32, "1000 T nm": 13.0}, "LAK": {"100 T nm": 0.3, "1000 T nm": 12.0}, "HSE06": {"100 T nm": 0.27, "1000 T nm": 12.0}, "r²SCAN with spin–orbit coupling": {"100 T nm": 0.31, "1000 T nm": 12.0}}, "in_r²SCAN_at_100_T_nm": {"field along x": {"current along x": 0.3, "current along y": 0.78, "current along z": 0.14}, "field along y": {"current along x": 0.92, "current along y": 0.43, "current along z": 0.43}, "field along z": {"current along x": 0.48, "current along y": 0.84, "current along z": 0.17}}}, "Fermi_surface": {"r²SCAN": {"rho_lambda_1e-16_ohm_m2": {"along a": 12.2, "along b": 22.7, "along c": 8.7, "mean": 12.5}, "mean_speed_1e5_m_s": 5.77, "ballistic_conductance_1e15_S_m2": {"(001)": 0.739, "(100)": 0.565, "(010)": 0.405, "(110)": 0.569, "(101)": 0.687, "(011)": 0.695, "(111)": 0.67}}, "PBEsol": {"rho_lambda_1e-16_ohm_m2": {"along a": 12.4, "along b": 22.3, "along c": 8.71, "mean": 12.5}, "mean_speed_1e5_m_s": 5.49, "ballistic_conductance_1e15_S_m2": {"(001)": 0.738, "(100)": 0.557, "(010)": 0.413, "(110)": 0.563, "(101)": 0.684, "(011)": 0.695, "(111)": 0.667}}, "LAK": {"rho_lambda_1e-16_ohm_m2": {"along a": 12.0, "along b": 23.3, "along c": 8.69, "mean": 12.4}, "mean_speed_1e5_m_s": 5.75, "ballistic_conductance_1e15_S_m2": {"(001)": 0.742, "(100)": 0.577, "(010)": 0.397, "(110)": 0.577, "(101)": 0.69, "(011)": 0.697, "(111)": 0.672}}, "HSE06": {"rho_lambda_1e-16_ohm_m2": {"along a": 12.8, "along b": 23.0, "along c": 8.65, "mean": 12.6}, "mean_speed_1e5_m_s": 6.62, "ballistic_conductance_1e15_S_m2": {"(001)": 0.739, "(100)": 0.546, "(010)": 0.393, "(110)": 0.55, "(101)": 0.677, "(011)": 0.694, "(111)": 0.659}}, "r²SCAN with spin–orbit coupling": {"rho_lambda_1e-16_ohm_m2": {"along a": 12.2, "along b": 22.8, "along c": 8.91, "mean": 12.6}, "mean_speed_1e5_m_s": 5.74, "ballistic_conductance_1e15_S_m2": {"(001)": 0.724, "(100)": 0.565, "(010)": 0.403, "(110)": 0.568, "(101)": 0.681, "(011)": 0.682, "(111)": 0.663}}}, "at_0_K": {"Hall_coefficient_1e-10_m3_C": {"r²SCAN": {"equal_mean_free_paths": {"field along a": -0.399, "field along b": 0.264, "field along c": 0.276, "mean": 0.047}, "equal_relaxation_times": {"field along a": -0.585, "field along b": 0.266, "field along c": -0.631, "mean": -0.317}}}, "largest_change_of_a_component_with_finer_meshes_and_sheets_in_r²SCAN": {"equal_mean_free_paths": {"1e-10_m3_C": 0.002, "percent_of_the_largest_component": 0.4}, "equal_relaxation_times": {"1e-10_m3_C": 0.004, "percent_of_the_largest_component": 0.6}}}, "copper_calculated_likewise": {"Hall_coefficient_at_295_K_1e-10_m3_C": {"with_the_phonons'_scattering": {"r²SCAN": -0.399, "PBEsol": -0.389, "RPBE": -0.477}, "equal_mean_free_paths": {"r²SCAN": -0.357, "PBEsol": -0.358, "LAK": -0.35, "HSE06": -0.375}, "equal_relaxation_times": {"r²SCAN": -0.452, "PBEsol": -0.453, "LAK": -0.444, "HSE06": -0.472}}, "transverse_magnetoresistance_at_100_T_nm_percent": {"r²SCAN": 0.027, "PBEsol": 0.027, "LAK": 0.027, "HSE06": 0.028}}, "structure_in_r²SCAN": {"conventional_cell": {"lengths_A": [3.7325, 10.4854, 4.5607], "angles_deg": [90.0, 90.0, 90.0]}, "primitive_vectors_A": [[1.8662, -5.2427, 0.0], [1.8662, 5.2427, 0.0], [0.0, 0.0, 4.5607]], "fractional_sites": [["Y", 0.8629, 0.1371, 0.25], ["Y", 0.1371, 0.8629, 0.75], ["Pd", 0.5853, 0.4147, 0.25], ["Pd", 0.4147, 0.5853, 0.75]]}, "notes_on_the_results": {"doubts": ["In HSE06 the program warned of a possible lower state, with a gap or unpaired spins, though true metals can get that warning too. None was searched for.", "The mean Hall coefficient's sign depends on the scattering: r²SCAN's for equal paths is the opposite of that for equal times and the phonons' own scattering in r²SCAN and RPBE, and so may be wrong.", "In r²SCAN its bands' parts of the mean Hall coefficient for equal paths nearly cancel, so unequal scattering could change even its sign.", "In r²SCAN its ρλ differs 2.6-fold between directions, so a polycrystal's Hall coefficient can lie far from this mean."]}, "run_times": ["r²SCAN relaxation of the crystal, with a search for lower electronic states, in our DFT code (4 atoms): 88 s on 32 vCPUs (AMD EPYC).", "r²SCAN Fermi sheets at 295 K, with their orbits in a magnetic field, in our DFT code (4 atoms): 67 s on 16 vCPUs (AMD EPYC).", "r²SCAN Fermi sheets at 0 K, with their orbits in a magnetic field, in our DFT code, 2 runs (4 atoms): 40 to 46 s each on 16 vCPUs (AMD EPYC, Intel Xeon).", "PBEsol Fermi sheets at 295 K, with their orbits in a magnetic field, in our DFT code (4 atoms): 88 s on 16 vCPUs (AMD EPYC 9755).", "LAK Fermi sheets at 295 K, with their orbits in a magnetic field, in our DFT code (4 atoms): 112 s on 16 vCPUs (Intel Xeon).", "HSE06 Fermi sheets at 295 K, with their orbits in a magnetic field, in our DFT code (4 atoms): 91 s on 16 vCPUs (AMD EPYC).", "r²SCAN with spin–orbit coupling Fermi sheets at 295 K, with their orbits in a magnetic field, in our DFT code (4 atoms): 115 s on 16 vCPUs (Intel Xeon).", "r²SCAN phonons and their Hall coefficient, in our DFT code (4 atoms): 891 s on 32 vCPUs (AMD EPYC).", "PBEsol relaxation of the crystal, with a search for lower electronic states, in our DFT code (4 atoms): 47 s on 32 vCPUs (AMD EPYC).", "PBEsol phonons and their Hall coefficient, in our DFT code (4 atoms): 1,219 s on 32 vCPUs (Intel Xeon).", "RPBE relaxation of the crystal, with a search for lower electronic states, in our DFT code (4 atoms): 75 s on 32 vCPUs (Intel Xeon).", "RPBE phonons and their Hall coefficient, in our DFT code (4 atoms): 1,318 s on 32 vCPUs (AMD EPYC 9755)."]}